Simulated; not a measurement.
{"formula": "Mg3FeSi2O8", "space_group": "P2_1/c", "property": "relaxed structure and formation energy", "method": {"name": "r²SCAN+U (U = 2.5 eV on Fe)", "program": "dft", "known_error": "On oxides and halides with a U in our tests, it missed measured formation enthalpies by 0.03 eV per atom and volumes by 1% on average. Its competing phases and elements may have used any of our builds. Put on one zero, their energies agreed within 0.13 meV per atom in nine of ten, but about one magnetic run in fifty ended in another state."}, "notes": ["A learned potential took the relaxation's first steps, and DFT finished it. No distortion of lower symmetry was looked for, except any that an order of spins or orbitals brings, so the crystal may be unstable against one.", "The hull is built from a list of measured and predicted phases of these elements, in the same method. Most of those were relaxed by a learned potential and then loosely by DFT, which in a few left the potential's cell as it was.", "The energies of the metals with a U, and of O₂, F₂ and Cl₂, each have a shift that is fitted to measured formation enthalpies.", "A label such as Mg1 counts that element's sites, in the structure's order.", "The formation energy is relative to hcp Mg, Fe's fitted energy, diamond Si and O₂'s fitted energy.", "The relaxed crystal is itself among the listed phases, one from the Materials Project.", "In our tests on oxides, the gap in r²SCAN with a U missed measured ones by 0.5 eV on average, and was about as often too wide as too narrow.", "r²SCAN+U can choose the wrong magnetic order, or give one to a crystal that really has none."], "caution": "Some of these results are doubtful; see the notes after them.", "values": {"formation_energy_eV_per_atom": -2.921, "energy_above_hull_meV_per_atom": 2, "band_gap_eV": 3.38, "gap_is_direct": false, "least_direct_gap_eV": 3.4, "density_g_per_cm3": 3.53, "volume_Å3_per_atom": 10.5, "magnetic_order": "ferromagnetic", "kind_of_order_is_decided_in_this_method": false, "net_moment_μB_per_formula_unit": 4.0, "dimensions_of_bonding": 3, "is_polar": false, "nearest_neighbours_Å": {"Si–O": 1.62, "Mg–O": 2.04, "Fe–O": 2.11}, "neighbours": {"Mg1 and Mg2": "6 O at 2.04 to 2.24 Å [MgO₆ octahedron, angles 72 to 111°]", "Fe": "6 O (2 at 2.11, 2 at 2.13 and 2 at 2.22 Å) [FeO₆ octahedron, angles 73 to 107°]", "Si": "4 O (1 at 1.62, 2 at 1.64 and 1 at 1.66 Å) [SiO₄ tetrahedron, angles 102 to 116°]", "O1, O2 and O4": "1 Si at 1.62 to 1.66 Å, 2 Mg at 2.04 to 2.19 Å and 1 Fe at 2.11 to 2.22 Å", "O3": "1 Si at 1.64 Å and 3 Mg (1 at 2.07, 1 at 2.13 and 1 at 2.24 Å)"}, "shortest_distances_of_other_pairs_Å": {"Mg–Si": 2.7, "Fe–Si": 2.75, "Mg–Fe": 2.99, "Mg–Mg": 3.21, "Si–Si": 3.62}, "lowest_mixture_of_other_formulas": [{"formula": "Mg2SiO4", "space_group": "Pnma", "share_of_atoms": 0.75, "formation_energy_eV_per_atom": -3.164, "structure_is_from": "the Materials Project"}, {"formula": "Fe2SiO4", "space_group": "Pnma", "share_of_atoms": 0.25, "formation_energy_eV_per_atom": -2.203, "structure_is_from": "the Materials Project"}], "energy_above_that_mixture_meV_per_atom": 2}, "structure": {"cell": {"a": 4.791, "b": 10.253, "c": 7.624, "beta": 128.26}, "sites": [["Mg", "2a", 0, 0, 0], ["Mg", "4e", 0.2567, 0.2226, 0.7489], ["Fe", "2d", 0.5, 0, 0.5], ["Si", "4e", 0.182, 0.5962, 0.2536], ["O", "4e", 0.0409, 0.0515, 0.7522], ["O", "4e", 0.1747, 0.1682, 0.4608], ["O", "4e", 0.248, 0.6626, 0.4718], ["O", "4e", 0.479, 0.0947, 0.2462]], "relaxed_in": "r²SCAN+U (U = 2.5 eV on Fe)", "before_relaxation": {"source": "a calculated one from the Materials Project", "space_group": "P2_1/c", "cell": {"a": 4.848, "b": 10.381, "c": 7.751, "beta": 128.43}, "sites": [["Mg", "2a", 0, 0, 0], ["Mg", "4e", 0.2596, 0.2224, 0.7506], ["Fe", "2d", 0.5, 0, 0.5], ["Si", "4e", 0.1771, 0.5951, 0.2511], ["O", "4e", 0.04, 0.0524, 0.7537], ["O", "4e", 0.1797, 0.1662, 0.4645], ["O", "4e", 0.2435, 0.6635, 0.4667], ["O", "4e", 0.4822, 0.0933, 0.2472]]}}, "notes_on_the_results": {"notes": ["Another state ties with parallel spins, which are shown by convention.", "The lowest orders that were compared lie within 1 meV per magnetic atom of each other, so in this method the crystal would order only below about 10 K, if at all, unless other pairs of spins couple more strongly.", "Through its 6 O, Mg1 shares edges with 2 Mg, 2 Fe and 2 Si, and corners with 4 Mg (Mg–O–Mg 119 to 124°) and 2 Si. Through its 6 O, Mg2 shares edges with 1 Mg, 1 Fe and 1 Si, and corners with 6 Mg (Mg–O–Mg 119 to 130°), 2 Fe and 4 Si. Through its 6 O, Fe shares edges with 4 Mg and 2 Si, and corners with 4 Mg and 2 Si. Through its 4 O, Si shares edges with 2 Mg and 1 Fe, and corners with 5 Mg and 1 Fe.", "Another structure of this formula, one from the Materials Project in space group Pmc2_1, lies 1 meV per atom below the crystal, which counts as a tie, and has nearly the same volume.", "The magnetic order is undecided, since the lowest states are too close to rank with confidence.", "The gap depends on the order: in r²SCAN+U and on the same k-points, another state, with opposed spins and no net moment, has a gap that is 0.08 eV wider.", "Occupations of the d shells' natural orbitals, out of 1 for each spin, with U = 2.5 eV on Fe: Fe, majority 1.00 × 4, 0.99 and minority 0.98, 0.12, 0.10, 0.03 × 2.", "The electrons with a U may settle in several states, and this is the lowest that a search found in this cell.", "The band gap is indirect, from the zone-boundary point k = (0, 0, 0.5) to Γ. Both edges of the gap belong to the minority spin. The least direct gap within one spin lies at Γ. Here k is in the reciprocal axes of the conventional cell."]}, "run_times": {"relaxation_and_ground_state": ["The learned potential PET-OMat, first guess at the structure, which DFT may not use (28 atoms): 13 s on 4 vCPUs (AMD EPYC).", "r²SCAN+U single point, 14 runs (spin-polarised): from 9 s (28 atoms, 36 k-points) to 51 s (28 atoms, 128 k-points) on 16 vCPUs, summing to 4.0 min.", "r²SCAN+U single point, 3 runs (28 atoms, light settings): from 12 s (36 k-points) to 21 s (16 k-points, spin-polarised) on 4 vCPUs (AMD EPYC), summing to 49 s.", "r²SCAN+U search for the lowest filling of the orbitals, 2 runs (28 atoms, 8 k-points, spin-polarised, light settings): 29 s to 2.0 min each on 4 vCPUs (AMD EPYC).", "r²SCAN+U relaxation (28 atoms, 36 k-points, spin-polarised, 5 steps): 18 s on 16 vCPUs (AMD EPYC).", "r²SCAN+U single point with band energies, 2 runs (28 atoms, 128 k-points, spin-polarised): 29 s (bands at 20 k-points) and 42 s (bands at 98 k-points) on 16 vCPUs (AMD EPYC).", "Together these used 1.7 vCPU-hours."]}}